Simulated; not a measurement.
{"formula": "MnGa2I2Br6", "space_group": "C2/m", "property": "band gap", "method": {"name": "HSE06, without phonons or spin–orbit coupling, but for the values that name the coupling", "program": "dft", "known_error": "We have no test on such magnets, and in our tests on 44 magnetic insulators of 3d metals HSE06 missed the measured gap by 0.7 eV on average."}, "notes": ["Whether the gap is direct is judged in the zone of the magnetic cell, which is twice as large as the crystal's primitive cell and folds its bands.", "Excitations within a partly filled d shell can absorb light far below this gap.", "That is with the moments along c, and is only an estimate, since a magnet's band edges may be other states in the two methods.", "The remaining notes are on the crystal's structure and ground state.", "r²SCAN+U+rVV10 can choose the wrong magnetic order, or give one to a crystal that really has none."], "caution": "The crystal's structure or ground state is in some doubt; see the notes after the results.", "values": {"band_gap_eV": 3.65, "gap_type": "direct", "least_direct_gap_eV": 3.65, "band_gap_with_spin_orbit_eV": 3.52, "sizes_of_the_largest_moments_within_atomic_spheres_μB": {"Mn": 4.55}}, "structure": {"cell": {"a": 13.739, "b": 8.178, "c": 6.585, "beta": 90.9}, "sites": [["Mn", "2a", 0, 0, 0], ["Ga", "4i", 0.1732, 0, 0.6222], ["I", "4i", 0.1833, 0, 0.2381], ["Br", "4i", 0.3305, 0, 0.746], ["Br", "8j", 0.0801, 0.2223, 0.7526]], "relaxed_in": "r²SCAN+U+rVV10 (U = 1.7 eV on Mn)", "starting_structure": "a calculated one from the Open Quantum Materials Database"}, "ground_state": {"method": "r²SCAN+U+rVV10", "program": "dft", "energy_above_hull_meV_per_atom": 15, "band_gap_eV": 2.95, "band_gap_with_spin_orbit_eV": 2.81, "magnetic_order": "antiferromagnetic"}, "notes_on_the_results": {"notes": ["The gap with spin–orbit coupling is HSE06's, less the 0.13 eV that the coupling takes from the gap in r²SCAN+U+rVV10 on this structure.", "The remaining notes are on the crystal's structure and ground state.", "The crystal's relaxation moved far from the starting structure."]}, "run_times": {"this_property": ["HSE06 single point with band energies (22 atoms, 16 k-points, bands at 6 k-points, spin-polarised): 97 s on 32 vCPUs (Intel Xeon)."]}}